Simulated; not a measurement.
{"formula": "CaPd8Pt4", "space_group": "I4/mmm", "property": "orbital make-up of the electronic states", "method": {"name": "r²SCAN, with Löwdin's projections of the states", "program": "our DFT code", "known_error": "In our tests on 61 crystals, our DFT code and VASP agreed within 0.05 eV on a centre and 1 point on a share nine times in ten, but another choice of orbitals often changes a share by 10 to 60% of itself, and typically moves a centre by 0.1 eV, or by 0.3 for an early metal's d and 0.7 for a metal's p."}, "notes": ["Our DFT code projects the states on free atoms' orbitals, made orthogonal by Löwdin's method, and our own script averages over energy, so counts and shares are approximate.", "A shell's centre is the mean energy of the middle 80% of its filled states, over all its element's atoms, and its marks are the means around their 10% and 90% points. Its count includes its share of the bonds, so a formally empty shell has one too.", "Energies are from the Fermi level, and states are counted down to −12 eV. A shell may have gaps between its marks, so its centre is a mean and needn't be a level. Weight in a distant band can pull a mark far out, and the centre too.", "Densities of states are of both spins, and are converged to about 5%, except beside narrow peaks and in dips. Those at the Fermi level are averaged over about 0.1 eV, so beside a steep edge they take in its tail.", "The rest of the states lies in shells that aren't named, such as most elements' outer s, or in no orbital, as between the atoms. Most metals' empty p shells aren't projected on, so their neighbours' counts and shares take in part of that weight.", "The empty d shell of Ca is projected on for the shares, and not for the counts.", "The d shell of Ca is wide enough to take in part of the neighbours' states, so its weight at the Fermi level can be too high.", "These states are calculated without spin–orbit coupling, which would split Pt 5d."], "structure": {"cell": {"a": 9.047, "c": 5.264}, "sites": [["Ca", "2a", 0, 0, 0], ["Pd", "8i", 0.3487, 0, 0], ["Pd", "8j", 0.2804, 0.5, 0], ["Pt", "8f", 0.25, 0.25, 0.25]], "relaxed_in": "r²SCAN", "starting_structure": "a calculated one from the Alexandria database"}, "values": {"filled_shells": {"Pd 4d": {"electrons_per_atom": 9.3, "centre_eV": -2.4, "lower_mark_eV": -4.7, "upper_mark_eV": -0.6}, "Pt 5d": {"electrons_per_atom": 8.9, "centre_eV": -3.32, "lower_mark_eV": -5.5, "upper_mark_eV": -0.7}}, "states_at_the_fermi_level_per_eV_per_atom": 1.11, "mean_states_per_eV_per_atom_in_ranges_from_the_fermi_level": {"−1.5 to 0 eV": 1.7, "−0.3 to 0 eV": 1.21, "0 to 0.3 eV": 0.93, "0 to 1.5 eV": 0.45}, "shares_at_the_fermi_level_percent": {"Pd 4d": 59, "Pt 5d": 33, "Ca 3d": 1, "the rest": 8}, "states_at_the_fermi_level_per_eV_per_atom_of_its_element": {"Ca 3d": 0.096, "Pd 4d": 1.05, "Pt 5d": 1.19}}, "ground_state": {"method": "r²SCAN", "program": "our DFT code", "energy_above_hull_meV_per_atom": 48, "magnetic_order": "none"}, "notes_on_the_results": {"notes": ["Within 1.5 eV of the Fermi level the density of states, per eV and atom and averaged over about 0.1 eV, is highest (2.44) at −0.70 eV. Within 1.5 eV of the Fermi level it is lowest (0.23) at +1.10 eV."]}, "run_times": {"this_property": ["Our DFT code, r²SCAN single point with density of states, 2 runs (13 atoms, 8×8×8 k-mesh, 15×15×15 k-mesh for the density of states): 81 s to 1.7 min each on 16 vCPUs (Intel Xeon).", "Of these, the runs added for the analysis of the shells (methods run: r²SCAN) used 27 vCPU-minutes.", "Of these, the runs added for the analysis of the Fermi level (methods run: r²SCAN) used 22 vCPU-minutes.", "A calculation may also rest on runs that weren't added for it."]}}